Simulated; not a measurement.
{"formula": "CuRhGeS4", "space_group": "Imma", "property": "dielectric response", "method": {"name": "r²SCAN perturbation theory, at 0 K", "program": "dft", "known_error": "In our tests against measurements, in r²SCAN, electronic permittivities over 5, in transition metals' compounds, were typically 16% too high (12 crystals), and static ones under 20 in those compounds were 13% off (10, mostly measured at room temperature)."}, "notes": ["In our tests on crystals that have gaps under 1.5 eV and no Pb or Bi, the electronic permittivity was up to 40% off.", "Our six compounds of Cu had electronic permittivities 15 to 38% too high.", "The indices and the reflectance, at normal incidence, hold well below the gap and above the vibrations, and the polarisability is by Clausius and Mossotti's relation. A single permittivity is a mean over directions, and the single index and the reflectance follow from the mean electronic permittivity. The principal indices are listed lowest first, and the birefringence is their spread.", "Tensors have x along a and y in the plane of a and b, and a Born tensor is that of the atom at its site's listed position, with a row for each direction of the field. An element's sites are numbered in the structure's order.", "The listed frequencies are harmonic, at Γ and transverse, with each degenerate set given once. Stability away from Γ wasn't calculated.", "The remaining notes are on the crystal's structure and ground state.", "r²SCAN puts Cu's and Ag's filled d levels too high, so such a compound's gap is typically 0.6 to 1.1 eV too narrow, and can close."], "caution": "Some of these results are doubtful; see the notes after them.", "structure": {"cell": {"a": 6.99, "b": 7.059, "c": 9.795}, "sites": [["Cu", "4e", 0, 0.25, 0.6199], ["Rh", "4a", 0, 0, 0], ["Ge", "4c", 0.25, 0.25, 0.25], ["S", "8h", 0, 0.0109, 0.2413], ["S", "8i", 0.2271, 0.25, 0.0079]], "relaxed_in": "r²SCAN", "starting_structure": "a calculated one from the Alexandria database"}, "values": {"static_permittivity": 15.6, "electronic_permittivity": 12.3, "ionic_permittivity": 3.26, "refractive_index": 3.51, "principal_refractive_indices": [3.474, 3.495, 3.558], "birefringence": 0.084, "reflectance_below_the_gap": 0.31, "electronic_polarisability_Å3_per_formula_unit": 22.8, "static_permittivity_tensor": [[18.2, 0, 0], [0, 14.3, 0], [0, 0, 14.2]], "electronic_permittivity_tensor": [[12.1, 0, 0], [0, 12.7, 0], [0, 0, 12.2]], "born_charges_e": [{"site": "Cu", "mean": 0.2, "tensor": [[0.25, 0, 0], [0, 0.11, 0], [0, 0, 0.22]]}, {"site": "Rh", "mean": -0.09, "tensor": [[-0.19, 0, 0], [0, 0.76, -0.22], [0, -0.32, -0.83]]}, {"site": "Ge", "mean": 3.76, "tensor": [[4.69, 0, 1.55], [0, 3.3, 0], [1.62, 0, 3.29]]}, {"site": "S1", "mean": -1.29, "tensor": [[-1.73, 0, 0], [0, -1.05, -0.06], [0, 0.04, -1.08]]}, {"site": "S2", "mean": -0.65, "tensor": [[-0.65, 0, -0.35], [0, -1.04, 0], [-0.39, 0, -0.26]]}], "infrared_active_frequencies_cm-1": [107, 121, 123, 125, 131, 186, 207, 214, 214, 257, 267, 304, 311, 312, 326, 335, 353, 361, 371, 398], "permittivity_that_each_adds": [0.98, 0.01, 0.02, 0.0, 0.11, 0.22, 0.49, 0.09, 0.16, 0.41, 0.28, 0.13, 0.02, 0.13, 0.01, 0.01, 0.14, 0.02, 0.02, 0.0], "other_optical_frequencies_cm-1": [100, 116, 117, 118, 173, 231, 263, 280, 292, 294, 298, 300, 301, 309, 319, 342, 348, 371, 406], "highest_polar_longitudinal_frequency_cm-1": 398}, "ground_state": {"method": "r²SCAN", "program": "dft", "energy_above_hull_meV_per_atom": 0, "magnetic_order": "none"}, "notes_on_the_results": {"notes": ["The k-mesh may be coarse for the vibrations. It wasn't refined further, since a small error in their forces would change the static permittivity by under 4%.", "The least direct gap is only 0.75 eV in r²SCAN, whose gaps are usually too narrow, so the electronic permittivity and the figures that grow with it may be too large. In our tests r²SCAN's ε∞ was 7% above measurement in GaAs, but 29% in Cu₂O, whose band edge has d states.", "Of the 3.26 that the ions add to the mean permittivity, 0.98 comes from the vibration at 107 cm⁻¹ (kinetic energy 62% Ge, 17% Cu and 13% S), 0.49 from that at 207 cm⁻¹ (50% Ge, 19% Cu, 19% Rh and 12% S) and 0.41 from that at 257 cm⁻¹ (78% S and 18% Ge). The polar vibrations' mean frequency, weighted by what each adds and taken over inverse squares, is 157 cm⁻¹.", "The lowest optical vibration's kinetic energy is 82% Ge and 11% S, and the highest one's 100% S.", "The structure's symmetry forbids piezoelectricity."]}, "run_times": {"this_property": ["r²SCAN DFPT Γ-point phonons, permittivity and Born charges with their ground state (14 atoms, 180 k-points, further k-points of its own for the field's response): 2.1 min on 16 vCPUs (AMD EPYC)."]}}